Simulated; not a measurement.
{"reaction": "ScCl2(OMe) → ScCl2 + OMe", "what": "Loss of OMe from dichloro(methoxo)scandium as a radical, in the gas", "ligands": {"OMe": "methoxo"}, "about": "Each species is calculated as one uncharged molecule in vacuum, in its lowest form found, whatever its form in a real solid, liquid or vapour. Molecules are chosen to fill series, and some have never been made.", "series": ["Loss of OMe from MCl2(OMe) as a radical, in the gas", "Loss of X from ScCl2X as a radical, in the gas", "Loss of OMe from Sc(OMe)Z2 as a radical, in the gas"], "method": {"program": "The DFT code, in Gaussian basis sets, with all electrons and scalar relativity (X2C).", "structures": "Shapes, conformers and spins were searched with the learned potential OrbMol-v2. The lowest few of each spin were then relaxed in PBE0-D3(BJ), which also gave the harmonic vibrations. That used x2c-TZVPPall on C and H, and the energies' basis on other atoms.", "energies": "Single points on those structures, each with a search for lower electronic states, in x2c-TZVPPall (quadruple zeta from K on) with added diffuse functions, and with no counterpoise correction. Open shells are unrestricted, and so is a singlet where that lowers it. Each species has the spin that is lowest in ωB97M-V, which is the main method. ωB97M(2) is a double hybrid. Its second-order term can fail badly for a partly filled d shell, above all in the first row.", "CCSD(T)": "On restricted Hartree–Fock orbitals, in x2c-TZVPPall, plus MP2's change on going to x2c-QZVPPall with added diffuse functions. Hf to Hg instead have cc-pwCVTZ-PP and cc-pwCVQZ-PP, with core potentials. The valence is correlated, with any shells just under it, and the rest is frozen. It isn't extrapolated to a complete basis.", "thermal_terms": "An ideal gas at 1 bar, of rigid rotors with PBE0-D3(BJ)'s unscaled harmonic vibrations. The entropy of modes under about 100 cm⁻¹ is damped by Grimme's formula. Only one conformer counts, so entropies and free energies of floppy molecules are rough. All the methods share these terms, and the spin–orbit shift.", "charges_and_bond_orders": "Intrinsic charges and spin populations come from the DFT code's own form of intrinsic atomic orbitals, and bond orders are Wiberg–Mayer indices in similar orbitals.", "spin_orbit_coupling": "Only degenerate radicals' first-order lowering is counted, from their PBE0 orbitals, or for a free atom from the DFT code's built-in PBE atom."}, "check_against_measurements": "This reaction counts as unchecked, as the check had too few cases like it. On 30 measured transition metals' bond enthalpies (nearly all to F, Cl or methyl, and none of them to Zr or Hf), ωB97M-V is off by a mean of 18 kJ/mol (4.8%), and passes the marks that were set beforehand.", "check_of_the_search": "Of 139 random reactions that were searched again, with 2.5 times the effort and other random starts, 0 of 263 species and 2 of 32 saddles came out over 4 kJ/mol lower. The largest fall in a barrier was 41 kJ/mol (13%). The reaction enthalpies moved by a mean of 0.1 kJ/mol (0.04%). That leaves out 1 whose repeat hadn't ended.", "doubts": ["Some of these results are doubtful; see the notes after them."], "products_less_reactants": {"enthalpy_at_298_K_kJ_per_mol": {"ωB97M-V": 475.5, "PBE0-D3(BJ)": 467.3, "r²SCAN-D4": 471.4, "ωB97M(2)": 490.7, "CCSD(T)": 502.9}, "agreement": "The 5 values agree on its sign. They span 36 kJ/mol, or 7% of ωB97M-V's.", "its_parts_kJ_per_mol": {"ωB97M-V electronic energy": 489.9, "spin–orbit shift": -0.8, "PBE0-D3(BJ) zero-point energy": -14.4, "heating to 298 K": 0.7}, "PBE0-D3(BJ)_entropy_at_298_K_J_per_mol_K": 153, "ωB97M-V_Gibbs_energy_at_1_bar_kJ_per_mol": {"298 K": 430, "500 K": 397, "700 K": 364}, "D3(BJ)_dispersion's_part_of_PBE0's_value_kJ_per_mol": 6.0}, "the_broken_bond_in_PBE0-D3(BJ)": {"ligand": "OMe", "distances_Å": {"Sc–O": 1.817}, "bond_order": 1.06, "relaxed_force_constant_N_per_m": 414, "ligand's_intrinsic_charge_e": -0.35, "ligand's_Bader_charge_e": -0.61, "electronic_energy_to_part_the_unrelaxed_fragments_kJ_per_mol": 489, "their_relaxation_afterwards_kJ_per_mol": {"the rest": -3, "the ligand": -5}}, "ceilings_on_the_rate": {"method": "A rough ceiling, as no path was searched: the equilibrium constant, times the rate at which the two products would rejoin if every collision of hard spheres 5 Å across did so, and at most kT/h. A barrier to rejoining, a change of spin or the need to line up makes the real rate lower, perhaps by powers of ten. It's the forward rate alone, in the high-pressure limit, so a small molecule at a reactor's pressure can be far slower, and a surface far faster. The rates aren't checked against measurements, and an error of 10 kJ/mol changes one 8-fold at 300 °C. The methods share their entropies, whose error can be tenfold too, and isn't in the spread.", "200 °C": {"log10_of_the_rate_per_s": {"ωB97M-V": -34.4, "PBE0-D3(BJ)": -33.5, "r²SCAN-D4": -34.0, "ωB97M(2)": -36.1, "CCSD(T)": -37.4}, "spread_across_methods_in_powers_of_ten": 3.9, "in_ωB97M-V": {"set_by": "the products' parting", "ΔH_kJ_per_mol": 474, "log10_of_the_prefactor_of_exp(−ΔH/RT)_per_s": 17.9}}, "300 °C": {"log10_of_the_rate_per_s": {"ωB97M-V": -25.2, "PBE0-D3(BJ)": -24.5, "r²SCAN-D4": -24.8, "ωB97M(2)": -26.6, "CCSD(T)": -27.7}, "spread_across_methods_in_powers_of_ten": 3.2, "in_ωB97M-V": {"set_by": "the products' parting", "ΔH_kJ_per_mol": 473, "log10_of_the_prefactor_of_exp(−ΔH/RT)_per_s": 17.9}}, "400 °C": {"log10_of_the_rate_per_s": {"ωB97M-V": -18.8, "PBE0-D3(BJ)": -18.1, "r²SCAN-D4": -18.4, "ωB97M(2)": -19.9, "CCSD(T)": -20.9}, "spread_across_methods_in_powers_of_ten": 2.8, "in_ωB97M-V": {"set_by": "the products' parting", "ΔH_kJ_per_mol": 472, "log10_of_the_prefactor_of_exp(−ΔH/RT)_per_s": 17.9}}}, "species": [{"species": "ScCl2(OMe)", "name": "dichloro(methoxo)scandium", "formula": "CH3Cl2OSc", "spin": "singlet", "starts_relaxed": {"by the learned potential": 24, "by DFT, until clearly higher": 3}, "in_PBE0-D3(BJ)": {"bonds_to_the_centre": [{"ligand": "Cl", "count": 2, "distances_Å": {"Sc–Cl": 2.302}, "bond_order": 0.84, "relaxed_force_constant_N_per_m": 199, "ligand's_intrinsic_charge_e": -0.51}, {"ligand": "OMe", "count": 1, "distances_Å": {"Sc–O": 1.817}, "bond_order": 1.06, "relaxed_force_constant_N_per_m": 414, "ligand's_intrinsic_charge_e": -0.35}], "angles_degrees": {"Cl–Sc–Cl": [123], "Cl–Sc–O": [118, 119]}, "centre's_charge_e": {"intrinsic": 1.36, "Bader": 2.04}, "dipole_moment_D": 3.37, "highest_filled_level_eV": -8.58, "orbital_gap_eV": 6.09, "zero_point_energy_kJ_per_mol": 115.1, "entropy_at_298_K_J_per_mol_K": 381, "strongest_harmonic_infrared_bands_[cm⁻¹,km/mol]": [[466, 207], [596, 127], [1220, 500], [3023, 80], [3096, 51]], "atoms_Å": "Sc 0.000 0.000 0.000; Cl -0.936 -1.923 0.852; Cl -0.989 2.071 0.195; C 2.814 -0.241 -1.525; O 1.594 -0.124 -0.865; H 2.777 0.271 -2.490; H 3.059 -1.293 -1.695; H 3.613 0.209 -0.928"}}, {"species": "ScCl2", "name": "scandium dichloride", "formula": "Cl2Sc", "spin": "doublet", "⟨S²⟩_in_ωB97M-V": 0.751, "starts_relaxed": {"by the learned potential": 8, "by DFT, until clearly higher": 3}, "in_PBE0-D3(BJ)": {"bonds_to_the_centre": [{"ligand": "Cl", "count": 2, "distances_Å": {"Sc–Cl": 2.284}, "bond_order": 0.89, "relaxed_force_constant_N_per_m": 189, "ligand's_intrinsic_charge_e": -0.49}], "angles_degrees": {"Cl–Sc–Cl": [135]}, "centre's_charge_e": {"intrinsic": 0.98, "Bader": 1.46}, "centre's_intrinsic_spin_population": 1.03, "dipole_moment_D": 3.52, "highest_filled_level_eV": -5.46, "orbital_gap_eV": 2.85, "zero_point_energy_kJ_per_mol": 5.2, "entropy_at_298_K_J_per_mol_K": 300, "strongest_harmonic_infrared_bands_[cm⁻¹,km/mol]": [[350, 75], [462, 177]], "atoms_Å": "Sc 0.000 0.000 0.000; Cl 2.242 -0.283 -0.335; Cl -1.872 -0.150 -1.300"}}, {"species": "OMe", "name": "methoxyl radical", "formula": "CH3O", "smiles": "C[O]", "spin": "doublet", "⟨S²⟩_in_ωB97M-V": 0.754}], "notes_on_the_results": {"doubts": ["ωB97M-V's reaction energy is 27 kJ/mol below CCSD(T)'s 517 (both electronic), so the main value is unsure."]}, "run_times": ["search over shapes, conformers and spins, with the learned potential OrbMol-v2, 3 runs (3 to 8 atoms): 13 to 25 s each on 4 vCPUs (AMD EPYC).", "PBE0-D3(BJ) relaxations and vibrations, in the DFT code, 3 runs (3 to 8 atoms): 26 to 293 s each on 4 vCPUs (AMD EPYC).", "single points in four functionals, with PBE0's charges and bond orders, in the DFT code, 3 runs (3 to 8 atoms): 17 to 111 s each on 4 vCPUs (AMD EPYC).", "CCSD(T) in a triple-zeta basis, and MP2 in a quadruple-zeta one, in the DFT code (8 atoms): 56 s on 8 vCPUs (AMD EPYC).", "CCSD(T) in a triple-zeta basis, and MP2 in a quadruple-zeta one, in the DFT code, 2 runs (3 to 5 atoms): 16 to 61 s each on 4 vCPUs (AMD EPYC).", "PBE0-D3(BJ) single points of the two unrelaxed fragments, in the DFT code (3 atoms): 16 s on 4 vCPUs (AMD EPYC)."]}